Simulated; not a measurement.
{"formula": "La2Mg12Ag7", "space_group": "P-6", "property": "plasma frequency and Fermi velocity", "method": {"name": "r²SCAN", "program": "The DFT code and BoltzTraP2 26.3.1", "known_error": "In our tests on 28 metals, its plasma frequencies missed the measured ones by 13% in the median and were mostly too high, most of all in the magnets Fe and FeSn, at 1.7 and 2.6 times the measured."}, "notes": ["BoltzTraP2 interpolated the bands from 2759 irreducible k-points. The sums over the Fermi surface are at 300 K, without spin–orbit coupling. The plasma frequency is Drude's, unscreened. All electrons are taken to have one mean free path λ, which isn't calculated. Correlations that make electrons heavier are left out."], "structure": {"cell": {"a": 11.264, "c": 4.233}, "sites": [["La", "1a", 0, 0, 0], ["La", "1d", "1/3", "2/3", 0.5], ["Mg", "3j", 0.102, 0.386, 0], ["Mg", "3j", 0.3893, 0.2126, 0], ["Mg", "3k", 0.049, 0.7633, 0.5], ["Mg", "3k", 0.5402, 0.1115, 0.5], ["Ag", "1e", "2/3", "1/3", 0], ["Ag", "3j", 0.0778, 0.6162, 0], ["Ag", "3k", 0.2476, 0.0395, 0.5]], "relaxed_in": "r²SCAN", "starting_structure": "a calculated one from the Alexandria database"}, "values": {"plasma_frequency_eV": 3.99, "rms_fermi_velocity_1e5_m_per_s": 5.08, "resistivity_times_mean_free_path_1e-16_ohm_m2": 17.4, "lowest_plasma_frequency_eV": 3.47, "highest_plasma_frequency_eV": 4.87, "resistivity_times_mean_free_path_along_best_axis_1e-16_ohm_m2": 11.8, "resistivity_times_mean_free_path_along_worst_axis_1e-16_ohm_m2": 22.9}, "ground_state": {"method": "r²SCAN", "program": "dft", "energy_above_hull_meV_per_atom": 20, "magnetic_order": "none"}, "notes_on_the_results": {"notes": ["The plasma frequency is 3.47 eV in the ab plane and 4.87 along c, with a root mean square of 3.99. On their own k-mesh, these sums have 0.52 states per eV and atom at the Fermi level.", "The resistivity times λ is 22.9 × 10⁻¹⁶ Ω m² in the ab plane and 11.8 along c, with a harmonic mean of 17.4."]}, "run_times": {"this_property": ["r²SCAN single point with band energies, 15 runs (21 atoms, 144 k-points): from 17 s (bands at 24 k-points) to 4.8 min (bands at 320 k-points) on 16 vCPUs, summing to 29 min.", "BoltzTraP2, band interpolation and Boltzmann transport, 6 runs (21 atoms, 12 bands): from 4 s (24 irreducible k-points) to 52 s (2,759 irreducible k-points) on 4 vCPUs (AMD EPYC), summing to 83 s.", "Together these used 7.8 vCPU-hours."]}}